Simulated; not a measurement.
{"formula": "Ag2HgSnBr6", "space_group": "R3", "property": "orbital make-up of the electronic states", "method": {"name": "r²SCAN+rVV10, with Löwdin's projections of the states", "program": "our DFT code", "known_error": "In our tests on 61 crystals, our DFT code and VASP agreed within 0.05 eV on a centre and 1 point on a share nine times in ten, but another choice of orbitals often changes a share by 10 to 60% of itself, and typically moves a centre by 0.1 eV, or by 0.3 for an early metal's d and 0.7 for a metal's p."}, "notes": ["Our DFT code projects the states on free atoms' orbitals, made orthogonal by Löwdin's method, and our own script averages over energy, so counts and shares are approximate.", "A shell's centre is the mean energy of the middle 80% of its filled states, over all its element's atoms, and its marks are the means around their 10% and 90% points. Its count includes its share of the bonds, so a formally empty shell has one too.", "Energies are from the valence-band top, and states are counted down to −12 eV, or −17 for Hg 5d, Sn 5s, Sn 5p and Br 4p. A shell may have gaps between its marks, so its centre is a mean and needn't be a level. Weight in a distant band can pull a mark far out, and the centre too.", "The shares of the highest filled and the lowest empty state are means over any states that are degenerate with them. Those within 0.3 eV can differ, since a flatter band nearby can outweigh that state.", "These states are calculated without spin–orbit coupling, which would split Br 4p, Hg 5d and Sn 5p.", "The remaining notes are on the crystal's structure and ground state.", "r²SCAN+rVV10 puts Cu's and Ag's filled d levels too high, so such a compound's gap is typically 1 to 2 eV too narrow, and can close."], "caution": "Some of these results are doubtful; see the notes after them.", "values": {"filled_shells": {"Ag 4d": {"electrons_per_atom": 9.9, "centre_eV": -2.49, "lower_mark_eV": -3.8, "upper_mark_eV": -1.0}, "Hg 5d": {"electrons_per_atom": 10.0, "centre_eV": -6.52, "lower_mark_eV": -6.8, "upper_mark_eV": -5.4}, "Sn 5s": {"electrons_per_atom": 1.9, "centre_eV": -5.26, "lower_mark_eV": -7.8, "upper_mark_eV": -0.4}, "Sn 5p": {"electrons_per_atom": 1.5, "centre_eV": null, "lower_mark_eV": null, "upper_mark_eV": -1.9}, "Br 4p": {"electrons_per_atom": 5.5, "centre_eV": -2.69, "lower_mark_eV": -4.7, "upper_mark_eV": -0.8}}, "shares_within_0.3_eV_of_the_valence_band_top_percent": {"Br 4p": 61, "Ag 4d": 25, "Sn 5s": 11, "Hg 5d": 1, "the rest": 2}, "shares_within_0.3_eV_of_the_conduction_band_bottom_percent": {"Br 4p": 33, "Sn 5p": 12, "Ag 4d": 1, "Sn 5s": 1, "the rest": 53}, "shares_of_the_highest_filled_state_percent": {"Br 4p": 62, "Ag 4d": 23, "Sn 5s": 12, "Hg 5d": 1, "the rest": 1}, "shares_of_the_lowest_empty_state_percent": {"Br 4p": 32, "Sn 5p": 17, "Ag 4d": 2, "the rest": 49}}, "structure": {"cell": {"a": 7.136, "c": 19.735}, "sites": [["Ag", "3a", 0, 0, 0], ["Ag", "3a", 0, 0, 0.4969], ["Hg", "3a", 0, 0, 0.6895], ["Sn", "3a", 0, 0, 0.1886], ["Br", "9b", 0.0027, 0.3268, 0.0899], ["Br", "9b", 0.0113, 0.6958, 0.5943]], "relaxed_in": "r²SCAN+rVV10", "starting_structure": "a calculated one from the Alexandria database"}, "ground_state": {"method": "r²SCAN+rVV10", "program": "our DFT code", "energy_above_hull_meV_per_atom": 46, "magnetic_order": "none"}, "notes_on_the_results": {"notes": ["Part of Sn 5p lies far down, among the s bands, which pull its lower mark down to −14.9 eV, and can pull its centre too, which comes out at −4.75 eV, so neither is given as a value.", "The rest of the states lies in shells that aren't named, such as most elements' outer s, or in no orbital, as between the atoms. At the conduction-band bottom it is so large that the named shells are a poor description. Most metals' empty p shells aren't projected on, so their neighbours' counts and shares take in part of that weight."]}, "run_times": {"this_property": ["Our DFT code, r²SCAN+rVV10 single point with density of states (10 atoms, 5×5×5 k-mesh, 10×10×10 k-mesh for the density of states): 50 s on 16 vCPUs (Intel Xeon)."]}}